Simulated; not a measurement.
{"formula": "SmMg2Cu9", "space_group": "P6_3/mmc", "property": "orbital make-up of the electronic states", "method": {"name": "r²SCAN, with Löwdin's projections of the states", "program": "our DFT code", "known_error": "In our tests on 61 crystals, our DFT code and VASP agreed within 0.05 eV on a centre and 1 point on a share nine times in ten, but another choice of orbitals often changes a share by 10 to 60% of itself, and typically moves a centre by 0.1 eV, or by 0.3 for an early metal's d and 0.7 for a metal's p."}, "notes": ["Our DFT code projects the states on free atoms' orbitals, made orthogonal by Löwdin's method, and our own script averages over energy, so counts and shares are approximate.", "A shell's centre is the mean energy of the middle 80% of its filled states, over all its element's atoms, and its marks are the means around their 10% and 90% points. Its count includes its share of the bonds, so a formally empty shell has one too.", "Energies are from the Fermi level, and states are counted down to −12 eV, or −17 for Sm 5d. A shell may have gaps between its marks, so its centre is a mean and needn't be a level. Weight in a distant band can pull a mark far out, and the centre too.", "Densities of states are of both spins, and are converged to about 5%, except beside narrow peaks and in dips. Those at the Fermi level are averaged over about 0.1 eV, so beside a steep edge they take in its tail.", "The d shell of Sm is wide enough to take in part of the neighbours' states, so its weight in the filled states and at the Fermi level can be too high.", "The remaining notes are on the crystal's structure and ground state.", "Sm is calculated as trivalent, with its 4f electrons held in the core, so their moment and levels are left out. Its PAW file is pslibrary's, regenerated with an added f projector that was set by agreement with VASP."], "caution": "Some of these results are doubtful; see the notes after them.", "structure": {"cell": {"a": 4.986, "c": 16.039}, "sites": [["Sm", "2c", "1/3", "2/3", 0.25], ["Mg", "4f", "1/3", "2/3", 0.0316], ["Cu", "2a", 0, 0, 0], ["Cu", "2b", 0, 0, 0.25], ["Cu", "2d", "1/3", "2/3", 0.75], ["Cu", "12k", 0.1678, 0.3356, 0.623]], "relaxed_in": "r²SCAN", "starting_structure": "a calculated one from the Materials Project"}, "values": {"filled_shells": {"Sm 5d": {"electrons_per_atom": 2.6, "centre_eV": -2.82, "lower_mark_eV": -5.6, "upper_mark_eV": -0.2}, "Cu 3d": {"electrons_per_atom": 9.8, "centre_eV": -3.19, "lower_mark_eV": -4.4, "upper_mark_eV": -2.1}}, "states_at_the_fermi_level_per_eV_per_atom": 0.37, "mean_states_per_eV_per_atom_in_ranges_from_the_fermi_level": {"−1.5 to 0 eV": 0.37, "−0.3 to 0 eV": 0.43, "0 to 0.3 eV": 0.41, "0 to 1.5 eV": 0.36}, "shares_at_the_fermi_level_percent": {"Sm 5d": 21, "Cu 3d": 20, "the rest": 59}, "states_at_the_fermi_level_per_eV_per_atom_of_its_element": {"Sm 5d": 0.92, "Cu 3d": 0.098}}, "ground_state": {"method": "r²SCAN", "program": "our DFT code", "energy_above_hull_meV_per_atom": 0, "magnetic_order_without_4f_moments": "none"}, "notes_on_the_results": {"notes": ["Within 1.5 eV of the Fermi level the density of states, per eV and atom and averaged over about 0.1 eV, is highest (0.47) at −0.15 eV. Within 1.5 eV of the Fermi level it is lowest (0.19) at the upper end of that range.", "The rest of the states lies in shells that aren't named, such as most elements' outer s, or in no orbital, as between the atoms. At the Fermi level it is so large that the named shells are a poor description. Most metals' empty p shells aren't projected on, so their neighbours' counts and shares take in part of that weight."]}, "run_times": {"this_property": ["Our DFT code, r²SCAN single point with density of states (24 atoms, 192 k-points, 900-point k-mesh for the density of states): 38 s on 16 vCPUs (AMD EPYC)."]}}